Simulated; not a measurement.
{"formula": "ScPd2Cu2", "space_group": "C2/m", "property": "orbital make-up of the electronic states", "method": {"name": "r²SCAN, with Löwdin's projections of the states", "program": "our DFT code", "known_error": "In our tests on 61 crystals, our DFT code and VASP agreed within 0.05 eV on a centre and 1 point on a share nine times in ten, but another choice of orbitals often changes a share by 10 to 60% of itself, and typically moves a centre by 0.1 eV, or by 0.3 for an early metal's d and 0.7 for a metal's p."}, "notes": ["Our DFT code projects the states on free atoms' orbitals, made orthogonal by Löwdin's method, and our own script averages over energy, so counts and shares are approximate.", "A shell's centre is the mean energy of the middle 80% of its filled states, over all its element's atoms, and its marks are the means around their 10% and 90% points. Its count includes its share of the bonds, so a formally empty shell has one too.", "Energies are from the Fermi level, and states are counted down to −12 eV, or −17 for Sc 3d. A shell may have gaps between its marks, so its centre is a mean and needn't be a level. Weight in a distant band can pull a mark far out, and the centre too.", "Densities of states are of both spins, and are converged to about 5%, except beside narrow peaks and in dips. Those at the Fermi level are averaged over about 0.1 eV, so beside a steep edge they take in its tail.", "The d shell of Sc is wide enough to take in part of the neighbours' states, so its weight in the filled states and at the Fermi level can be too high."], "caution": "Some of these results are doubtful; see the notes after them.", "structure": {"cell": {"a": 8.485, "b": 3.898, "c": 6.079, "beta": 133.52}, "sites": [["Sc", "2a", 0, 0, 0], ["Pd", "4i", 0.4149, 0, 0.2124], ["Cu", "4i", 0.1886, 0, 0.5944]], "relaxed_in": "r²SCAN", "starting_structure": "a calculated one from the Alexandria database"}, "values": {"filled_shells": {"Sc 3d": {"electrons_per_atom": 1.8, "centre_eV": -2.66, "lower_mark_eV": -4.9, "upper_mark_eV": -0.3}, "Pd 4d": {"electrons_per_atom": 9.4, "centre_eV": -3.18, "lower_mark_eV": -4.7, "upper_mark_eV": -1.5}, "Cu 3d": {"electrons_per_atom": 9.8, "centre_eV": -2.7, "lower_mark_eV": -4.1, "upper_mark_eV": -1.6}}, "states_at_the_fermi_level_per_eV_per_atom": 0.47, "mean_states_per_eV_per_atom_in_ranges_from_the_fermi_level": {"−1.5 to 0 eV": 0.61, "−0.3 to 0 eV": 0.48, "0 to 0.3 eV": 0.49, "0 to 1.5 eV": 0.35}, "shares_at_the_fermi_level_percent": {"Sc 3d": 33, "Pd 4d": 19, "Cu 3d": 8, "the rest": 40}, "states_at_the_fermi_level_per_eV_per_atom_of_its_element": {"Sc 3d": 0.76, "Pd 4d": 0.22, "Cu 3d": 0.099}}, "ground_state": {"method": "r²SCAN", "program": "our DFT code", "energy_above_hull_meV_per_atom": 116, "magnetic_order": "none"}, "notes_on_the_results": {"notes": ["Within 1.5 eV of the Fermi level the density of states, per eV and atom and averaged over about 0.1 eV, is highest (1.70) at the lower end of that range. Within 1.5 eV of the Fermi level it is lowest (0.18) at +1.40 eV.", "The rest of the states lies in shells that aren't named, such as most elements' outer s, or in no orbital, as between the atoms. At the Fermi level it is so large that the named shells are a poor description. Most metals' empty p shells aren't projected on, so their neighbours' counts and shares take in part of that weight."]}, "run_times": {"this_property": ["Our DFT code, r²SCAN single point with density of states (5 atoms, 11×11×11 k-mesh, 20×20×20 k-mesh for the density of states): 95 s on 16 vCPUs (Intel Xeon)."]}}